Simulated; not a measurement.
{"formula": "NiInZrS3", "space_group": "P2_1/m", "property": "electric field gradients and quadrupole couplings", "method": {"name": "r²SCAN", "program": "our DFT code", "known_error": "In our tests on 74 crystals, none a known magnet or with a U, 83 quadrupole couplings lay typically 10% from the measured ones, but small ones can be far off, and in four salts with nearly degenerate d orbitals Fe's Mössbauer splittings were mostly 1.6 to 3 times too large."}, "notes": ["The gradients are for atoms at rest. Vzz is the tensor's principal value of largest size. A coupling is the size of eQVzz/h, for the isotope's tabulated quadrupole moment Q (Stone, IAEA, INDC(NDS)-0833, 2021). A site's number counts its element's sites in the structure's order.", "Spin–orbit coupling is left out, which can move the gradients at and beside In. In our tests it moved some heavy elements' by next to nothing, and Bi's in Bi₂Se₃ by over half.", "The gradient at Ni is less sure than the known error says. In our repeats of gradients over 0.3 × 10²¹ V/m² that passed our other checks, our DFT code's and VASP's sizes differed by over a quarter at 17 of 48 sites of Ni and 12 of 44 of Ir, against 4% of all others.", "The gradients are those of the magnetic state, whose order, uneven filling of the orbitals or slight distortion can give a site a gradient or an asymmetry that the structure's symmetry forbids. Where it makes a site's atoms differ, the largest is given. An NQR line leaves out the hyperfine field of that order, which would split it.", "The remaining notes are on the crystal's structure and ground state.", "Without a U, r²SCAN can turn an insulating sulfide or selenide with moments into a metal, as r²SCAN did GaV₄S₈ in our tests, though most such metals had no gap in HSE06 either.", "r²SCAN can give a metal moments that are too large, or that the real one lacks, and can choose the wrong order."], "caution": "Some of these results are doubtful; see the notes after them.", "values": {"sites": {"Ni": {"Vzz_1e21_V_per_m2": 3.58, "asymmetry": 0.83, "isotope": "61Ni", "quadrupole_coupling_size_MHz": 14.0, "highest_NQR_line_MHz": 7.77}, "In": {"Vzz_1e21_V_per_m2": 2.16, "asymmetry": 0.89, "Vzz_axis": "at 60° to its shortest bond (to S)", "isotope": "115In", "quadrupole_coupling_size_MHz": 40.4, "highest_NQR_line_MHz": 6.28}, "Zr": {"Vzz_1e21_V_per_m2": -2.04, "asymmetry": 0.75, "isotope": "91Zr", "quadrupole_coupling_size_MHz": 8.66, "highest_NQR_line_MHz": 2.39}, "S1": {"Vzz_1e21_V_per_m2": 5.08, "asymmetry": 0.34, "isotope": "33S", "quadrupole_coupling_size_MHz": 8.53, "highest_NQR_line_MHz": 4.35}, "S2": {"Vzz_1e21_V_per_m2": 2.15, "asymmetry": 0.99, "isotope": "33S", "quadrupole_coupling_size_MHz": 3.6, "highest_NQR_line_MHz": 2.08}, "S3": {"Vzz_1e21_V_per_m2": -5.59, "asymmetry": 0.94, "isotope": "33S", "quadrupole_coupling_size_MHz": 9.38, "highest_NQR_line_MHz": 5.33}}}, "structure": {"cell": {"a": 8.573, "b": 3.667, "c": 8.774, "beta": 111.05}, "sites": [["Ni", "2e", 0.0861, 0.25, 0.0924], ["In", "2e", 0.2162, 0.25, 0.7364], ["Zr", "2e", 0.6874, 0.25, 0.6661], ["S", "2e", 0.1185, 0.25, 0.364], ["S", "2e", 0.5335, 0.25, 0.3427], ["S", "2e", 0.8012, 0.25, 0.9741]], "relaxed_in": "r²SCAN", "starting_structure": "a calculated one from the Alexandria database"}, "ground_state": {"method": "r²SCAN", "program": "our DFT code", "energy_above_hull_meV_per_atom": 85, "magnetic_order": "antiferromagnetic", "kind_of_order_is_decided_in_this_method": false}, "notes_on_the_results": {"notes": ["By Löwdin's projections, In's p orbital along the axis of Vzz holds 0.28 electrons, and the two across it 0.34 each on average. These counts move charge from anions to cations, so they compare only between sites with like neighbours, and to about 0.03 electron. In our tests an imbalance of under 0.2 electron followed the gradient poorly.", "At Ni, Zr, S1, S2 and S3, a coarser mesh of k-points may change the gradient by up to a quarter, or by 0.04 × 10²¹ V/m² where it is small.", "Where the asymmetry is near 1, Vzz's sign and axis say little.", "The remaining notes are on the crystal's structure and ground state.", "The magnetic order is undecided, since the lowest states are too close to rank with confidence."]}, "run_times": {"this_property": ["Our DFT code, r²SCAN single point with electric field gradients, 2 runs (24 atoms, spin-polarised): 1.8 min (378 k-points) and 2.2 min (180 k-points) on 16 vCPUs.", "Our DFT code, r²SCAN single point (24 atoms, 168 k-points, spin-polarised): 2.3 min on 16 vCPUs (Intel Xeon).", "Together these used 1.7 vCPU-hours."]}}